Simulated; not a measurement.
{"formula": "CaW2O6", "space_group": "C2/m", "property": "lattice thermal conductivity", "of": {"temperature_K": 600}, "method": {"name": "the phonons' Boltzmann equation with three-phonon, four-phonon and isotope scattering but none by spins, and wave-like tunnelling between branches, on forces from r²SCAN+U", "program": "The DFT code, phono3py 4.13 and FourPhonon 1.3, with our own scripts for the force constants", "known_error": "In our test of r²SCAN near 300 K on 7 crystals with such strongly damped phonons, it was typically a factor of 1.4 from the measured value, and mostly too low. None of those was a metal or a magnet, or held hydrogen."}, "notes": ["The crystal is taken as perfectly ordered, and any mixing of its elements on one kind of site, as in a solid solution, would usually lower the conductivity, and greatly if their masses differ widely.", "The conductivity is a mean over directions, for the perfect lattice as it is at 0 K, whether or not that survives to this temperature.", "The force constants were fitted to the forces in 78 randomly displaced supercells, with Born charges found by perturbation theory with PBEsol+U, on the crystal as relaxed in that, with a U of 6.2 eV on W.", "The forces are those of the ferromagnetic state that was calculated, at 0 K. Heat that the spins carry is left out, and so is their scattering of phonons. That scattering would lower the lattice's part, above all where the spins are disordered. In our test at 300 K, MnF₂, MnO and MnTe, and NiO and Fe₂O₃ with a U, came out at 0.7 to 1.4 times their measured conductivities, but Cr₂O₃ at 3.4 times.", "The strongest bonds set the cubic forces' share, which says little of a loosely held atom.", "The carriers' medians are weighted by the heat that each mode carries, and that of the free path needn't be the product of the other two. These medians follow whichever modes still carry the heat, so more scattering can raise them.", "The carriers' speed along a direction is only its part that way, and the figures that name no direction are of the mean.", "Branches are counted from the lowest at each wavevector.", "The phonons' mesh has 1,210 wavevectors, and a listed mode's share of the heat is that of all its equivalent wavevectors together. The modes nearest Γ also stand for the longer waves that the mesh misses, so their shares, and those of the lowest frequencies, depend on the mesh.", "Tunnelling between branches is in the conductivity, and is left out of the shares of the heat and of the medians.", "The grains' walls are taken to scatter every phonon. The values by axis within one grain have the bulk crystal's tunnelling.", "The heat capacity and the diffusivity too are the vibrations' alone.", "Wavevectors q are in the reciprocal axes of the conventional cell.", "The values leave out spin–orbit coupling.", "The remaining notes are on the crystal's structure and ground state.", "The gap in r²SCAN+U may be too narrow, but a U on Mo or W can also open a gap in a crystal that is really a metal.", "The magnetic orders were compared without spin–orbit coupling, which is strong on W, and can change which is lowest.", "r²SCAN+U can choose the wrong magnetic order, or give one to a crystal that really has none.", "A U can give moments to a compound with one d electron that really has none, as it does the metal SrVO₃, and VO₂, whose ions really pair.", "With a U, an order of the d orbitals can distort a crystal far more than it really does."], "caution": "Some of these results are doubtful; see the notes after them.", "structure": {"cell": {"a": 5.1, "b": 9.525, "c": 4.907, "beta": 91.25}, "sites": [["Ca", "2a", 0, 0, 0], ["W", "4h", 0, 0.3407, 0.5], ["O", "4i", 0.3701, 0, 0.7177], ["O", "8j", 0.1894, 0.182, 0.2867]], "relaxed_in": "r²SCAN+U (U = 3 eV on W)", "starting_structure": "a calculated one from the Alexandria database"}, "values": {"conductivity_W_per_m_K": 3.1, "conductivity_by_axis_W_per_m_K": {"a": 3.6, "b": 3.8, "c": 1.9}, "isotopically_pure_conductivity_W_per_m_K": 3.1, "conductivity_in_100_nm_grains_W_per_m_K": 2.6, "conductivity_by_axis_within_one_100_nm_grain_W_per_m_K": {"a": 3.0, "b": 3.2, "c": 1.6}, "frequency_below_which_heat_is_carried_in_100_nm_grains_cm-1": {"50%": 75, "90%": 292}, "percent_of_heat_by_the_lowest_three_branches_in_100_nm_grains": 59, "lattice_thermal_diffusivity_mm2_per_s": 1.1, "isochoric_heat_capacity_MJ_per_m3_K": 2.88, "heat_carriers": {"median_free_path_nm": 10, "median_speed_km_per_s": 2.5, "median_lifetime_ps": 4.3, "percent_of_heat_capacity_that_carries_half_the_heat": 1.7}, "heat_carriers_along_the_best_direction": {"median_speed_km_per_s": 2.1, "median_lifetime_ps": 4.1, "percent_of_heat_capacity_that_carries_half_the_heat": 1.0}, "heat_carriers_along_the_worst_direction": {"median_speed_km_per_s": 1.5, "median_lifetime_ps": 5.9, "percent_of_heat_capacity_that_carries_half_the_heat": 0.7}, "frequency_below_which_heat_is_carried_cm-1": {"50%": 63, "90%": 263}, "percent_of_heat_by_frequency_cm-1": {"0 to 50": 35, "50 to 100": 31, "100 to 150": 12, "150 to 200": 7, "200 to 250": 4, "250 to 300": 3, "300 to 350": 1, "350 to 400": 0, "400 to 450": 2, "over 450": 5}, "percent_of_heat_by_branch": {"1": 20, "2": 19, "3": 26, "4": 12, "5": 2, "6": 2, "7 to 27": 18}, "modes_that_carry_the_most_heat": [{"branch": 3, "at": "q = (0, 1/5, 0)", "equivalent_wavevectors": 2, "frequency_cm-1": 41, "speed_km_per_s": 5.7, "lifetime_ps": 23, "percent_of_heat": 3.3}, {"branch": 3, "at": "q = (1/11, 0, 0)", "equivalent_wavevectors": 2, "frequency_cm-1": 34, "speed_km_per_s": 5.7, "lifetime_ps": 25, "percent_of_heat": 2.9}, {"branch": 3, "at": "q = (1/11, 1/5, 0)", "equivalent_wavevectors": 4, "frequency_cm-1": 54, "speed_km_per_s": 5.7, "lifetime_ps": 10, "percent_of_heat": 2.2}, {"branch": 3, "at": "q = (0, 1/5, 1/11)", "equivalent_wavevectors": 4, "frequency_cm-1": 45, "speed_km_per_s": 5.1, "lifetime_ps": 8.4, "percent_of_heat": 1.5}, {"branch": 3, "at": "q = (0, 0, 1/11)", "equivalent_wavevectors": 2, "frequency_cm-1": 23, "speed_km_per_s": 3.7, "lifetime_ps": 29, "percent_of_heat": 1.4}, {"branch": 3, "at": "q = (1/11, 1/5, −1/11)", "equivalent_wavevectors": 4, "frequency_cm-1": 55, "speed_km_per_s": 5.1, "lifetime_ps": 8.8, "percent_of_heat": 1.4}, {"branch": 2, "at": "q = (0, 1/5, 1/11)", "equivalent_wavevectors": 4, "frequency_cm-1": 26, "speed_km_per_s": 3.1, "lifetime_ps": 16, "percent_of_heat": 1.1}, {"branch": 1, "at": "q = (0, 1/5, 1/11)", "equivalent_wavevectors": 4, "frequency_cm-1": 23, "speed_km_per_s": 2.6, "lifetime_ps": 23, "percent_of_heat": 1.1}], "heat_capacity_weighted_anharmonic_linewidth_percent_of_frequency": 4.2, "cubic_forces_at_classical_thermal_displacements_percent_of_harmonic": 21, "four_phonon_percent_of_heat_carrying_phonons_scattering": 9, "tunnelling_percent_of_conductivity": 13}, "ground_state": {"method": "r²SCAN+U", "program": "dft", "energy_above_hull_meV_per_atom": 84, "magnetic_order": "ferromagnetic", "kind_of_order_is_decided_in_this_method": false}, "notes_on_the_results": {"notes": ["The conductivity would be 9% higher without four-phonon scattering, and unchanged in the relaxation-time approximation.", "Our own correction for the longest sound waves, which phono3py's mesh samples poorly, gives 9% of the conductivity.", "Tunnelling isn't calculated again for the mean values without four-phonon scattering, with one isotope of each element and in grains, but is held at 0.42 W/(m K).", "By the fitted force constants, the lowest optical mode at Γ is 88 cm⁻¹, moving the atoms mostly along c, with 98% of its kinetic energy on W; and the lowest mode of the waves that double the cell, at q = (1/2, 1/2, 1/2), is 47 cm⁻¹, with 72% of its kinetic energy on W, 17% on Ca and 11% on O.", "At 600 K its phonons are strongly damped. Heat then also shifts their frequencies, which is left out, and can change the value by a third or more.", "A separate calculation of its harmonic spectrum, by frozen waves, found no imaginary mode at its own wavevectors.", "The remaining notes are on the crystal's structure and ground state.", "The crystal's relaxation began in space group P-31m with 9 atoms in the primitive cell, and didn't keep that symmetry.", "The magnetic order is undecided, since an order that lay near or below parallel spins in rougher runs has no final run on this structure.", "A U works against bonds between atoms of Mo or W, and favours moments in their place: in our tests with r²SCAN, it removed the pairs of MoO₂'s measured structure, and took the real La₂Mo₂O₇ from 9 to 67 meV per atom above the hull. Here such atoms have moments and lie near enough to bond, so those moments, the structure and any gap may be false, and the crystal may seem more stable than it is."]}, "run_times": {"this_property": ["Drawing of randomly displaced supercells: 2 s on 4 vCPUs (Intel Xeon).", "r²SCAN+U single point, 82 runs (spin-polarised): from 30 s (54 atoms, 12 k-points) to 3.0 min (90 atoms, 18 k-points) on 16 vCPUs (AMD EPYC), summing to 87 min.", "PBEsol+U single point, 5 runs (spin-polarised): from 8 s (18 atoms, 24 k-points, light settings) to 20 s (9 atoms, 320 k-points) on 4 vCPUs (AMD EPYC), summing to 63 s.", "PBEsol+U single point (18 atoms, 180 k-points, spin-polarised): 16 s on 16 vCPUs (AMD EPYC).", "PBEsol+U search for the lowest filling of the orbitals, 2 runs (18 atoms, 12 k-points, spin-polarised, light settings): 7 to 54 s each on 4 vCPUs (AMD EPYC).", "PBEsol+U relaxation (18 atoms, 48 k-points, spin-polarised, 8 steps): 17 s on 16 vCPUs (AMD EPYC).", "PBEsol+U single point with band energies (9 atoms, 320 k-points, bands at 148 k-points, spin-polarised): 12 s on 16 vCPUs (AMD EPYC).", "PBEsol+U single point with band energies, 2 runs (9 atoms, 320 k-points, spin-polarised): 17 s (bands at 15 k-points) and 25 s (bands at 47 k-points) on 4 vCPUs (AMD EPYC).", "PBEsol+U DFPT permittivity and Born charges with their ground state (9 atoms, 128 k-points, spin-polarised): 69 s on 16 vCPUs (AMD EPYC).", "phono3py and FourPhonon, phonon Boltzmann transport with three-phonon scattering and randomly sampled four-phonon processes, after a fit of force constants to given forces (9 atoms, 1,210 three-phonon q-points): 6.9 min on 16 vCPUs (AMD EPYC).", "Together these used 26 vCPU-hours."]}}